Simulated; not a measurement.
{"formula": "Pd5InS", "space_group": "P4/mmm", "property": "electric field gradients and quadrupole couplings", "method": {"name": "r²SCAN", "program": "dft", "known_error": "In our tests on 74 crystals, 83 quadrupole couplings of various elements lay typically 10% from the measured ones, and within 25% four times in five, though small ones can be far off."}, "notes": ["The gradients are for atoms at rest. Vzz is the tensor's principal value of largest size. A coupling is the size of eQVzz/h, for the isotope's tabulated quadrupole moment Q (Stone, IAEA, INDC(NDS)-0833, 2021). A site's number counts its element's sites in the structure's order.", "Spin–orbit coupling is left out, which can move the gradients at and beside In. In our tests it moved some heavy elements' by next to nothing, and Bi's in Bi₂Se₃ by over half."], "caution": "Some of these results are doubtful; see the notes after them.", "structure": {"cell": {"a": 3.996, "c": 6.929}, "sites": [["Pd", "1a", 0, 0, 0], ["Pd", "4i", 0, 0.5, 0.2906], ["In", "1c", 0.5, 0.5, 0], ["S", "1b", 0, 0, 0.5]], "relaxed_in": "r²SCAN", "starting_structure": "a calculated one from the Alexandria database"}, "values": {"sites": {"Pd1": {"Vzz_1e21_V_per_m2": null}, "Pd2": {"Vzz_1e21_V_per_m2": null}, "In": {"Vzz_1e21_V_per_m2": -0.93, "asymmetry": 0.0, "Vzz_axis": "along c", "isotope": "115In", "quadrupole_coupling_size_MHz": 17.3, "highest_NQR_line_MHz": 2.88}, "S": {"Vzz_1e21_V_per_m2": 1.42, "asymmetry": 0.0, "isotope": "33S", "quadrupole_coupling_size_MHz": 2.39, "highest_NQR_line_MHz": 1.2}}}, "ground_state": {"method": "r²SCAN", "program": "dft", "energy_above_hull_meV_per_atom": 13, "magnetic_order": "none"}, "notes_on_the_results": {"notes": ["In 10²¹ V/m², Vzz comes out as −2.02 (asymmetry 0.00) at Pd1 and +1.53 (asymmetry 0.32) at Pd2. That isn't given as a value, since it's what is left of large parts that cancel, on which our codes have disagreed.", "At In, a coarser mesh of k-points changes the gradient by 5%.", "By Löwdin's projections, In's p orbital along the axis of Vzz holds 0.72 electrons, and the two across it 0.67 each on average. These counts move charge from anions to cations, so they compare only between sites with like neighbours, and to about 0.03 electron. In our tests an imbalance of under 0.2 electron followed the gradient poorly.", "At S, a coarser mesh of k-points may change the gradient by up to a quarter, or by 0.04 × 10²¹ V/m² where it is small."]}, "run_times": {"this_property": ["r²SCAN single point with electric field gradients (7 atoms, 3,584 k-points): 13 s on 16 vCPUs (AMD EPYC).", "r²SCAN single point with electric field gradients (7 atoms, 1,690 k-points): 21 s on 4 vCPUs (AMD EPYC).", "r²SCAN single point (7 atoms, 810 k-points): 18 s on 4 vCPUs (AMD EPYC).", "Together these used 6.1 vCPU-minutes."]}}